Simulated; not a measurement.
{"formula": "Ti3CoBe8", "space_group": "R3m", "property": "optical response and colour of a metal", "method": {"name": "r²SCAN", "program": "dft", "known_error": "In our tests on 21 metals, its reflectance near 633 nm missed the measured one by 4 percentage points in the median, but by 19 to 28 in copper, TiN and AuAl₂, and in an earlier test by 38 in VN."}, "notes": ["The spectrum is that of independent particles, without local fields or spin–orbit coupling. The free electrons' damping isn't calculated, but taken as 0.1 eV. The transitions between bands are smeared by 0.1 eV, and their lifetimes, which would smooth peaks and dips, are left out.", "A reflectance is a flat surface's at normal incidence, and the colour is that of its mirror reflection in daylight. They and ε are means over polarisations. The film is free-standing and has that mean ε, and the sunlight is AM1.5G. The sphere is far smaller than the wavelength, and a value for a range is a mean over photon energy.", "These are the figures of the magnetic order that is given, and can change much with that order. The plasma energy and colour can be far off if the moments are false.", "The remaining notes are on the crystal's structure and ground state.", "r²SCAN can give a metal moments that are too large, or that the real one lacks, and can choose the wrong order."], "caution": "Some of these results are doubtful; see the notes after them.", "structure": {"cell": {"a": 4.414, "c": 21.817}, "sites": [["Ti", "3a", 0, 0, 0], ["Ti", "3a", 0, 0, 0.1271], ["Ti", "3a", 0, 0, 0.5052], ["Co", "3a", 0, 0, 0.6271], ["Be", "3a", 0, 0, 0.3139], ["Be", "3a", 0, 0, 0.8157], ["Be", "9b", 0.1662, 0.8338, 0.8999], ["Be", "9b", 0.1672, 0.8328, 0.3958]], "relaxed_in": "r²SCAN", "starting_structure": "a calculated one from the Open Quantum Materials Database"}, "values": {"unscreened_plasma_energy_of_free_electrons_eV": null, "polarisation_of_plasmon_and_onset": "none, as they are those of the mean ε", "lowest_plasmon_eV": null, "interband_onset_eV": null, "reflectance_percent": {"450 nm": 54, "550 nm": 56, "633 nm": 57, "650 nm": 57}, "permittivity_at_633_nm": {"ε1": 2.9, "ε2": 28}, "interband_ε2": {"0.5 eV": 65, "0.75 eV": 54, "1 eV": 42, "1.25 eV": 30, "1.5 eV": 31, "2 eV": 27, "3 eV": 19, "5 eV": 6.3}, "colour_CIELAB": {"L*": 80, "a*": 1, "b*": 2, "C*": 2}, "sunlight_absorbed_by_an_opaque_piece_percent": 42, "daylight_through_a_10_nm_film_percent": 18, "width_of_hyperbolic_range_eV": 0.0, "absorption_of_a_small_sphere_in_water_um2_per_um3": {"400 to 700 nm": 12, "700 to 1350 nm": 3.9}, "mean_interband_ε2_from_800_to_2500_nm": 43}, "ground_state": {"method": "r²SCAN", "program": "dft", "energy_above_hull_meV_per_atom": 0, "magnetic_order": "ferromagnetic"}, "notes_on_the_results": {"notes": ["In this method it is a semimetal, whose few free carriers depend on how the Fermi level is smeared. Their plasma energy comes out about 0.8 eV (0.7 across c and 1.0 along c), which is too rough to count as a value, and the plasmon gets none either.", "The mean ε₂ of the transitions between bands is already over 1 at 0.3 eV, the lowest energy that is looked at, so no onset is given.", "The absorption of a small sphere of it in water has no strong, clear peak between 0.5 and 5 eV, but rises to 84 μm² per μm³ by 5 eV. The sphere's plasmon needs ε₁ near −3.5 and a small ε₂.", "From 6.88 eV to 7.48 eV, ε₁ is negative for one polarisation and positive for another, and that is the widest of several such stretches. But to count as hyperbolic it has to be larger in size than ε₂ in both, and no such range is 0.05 eV wide. Within that stretch it comes nearest at 7.24 eV, where ε is 0.58 + 5.4i across c and −0.75 + 6.1i along c."]}, "run_times": {"this_property": ["r²SCAN single point with independent-particle optics (12 atoms, 864 k-points, 98 bands, k·p interpolation between the k-points, spin-polarised): 79 s on 16 vCPUs (Intel Xeon)."]}}